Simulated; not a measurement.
{"formula": "KGaH4", "space_group": "Pnma", "property": "electric field gradients and quadrupole couplings", "method": {"name": "r²SCAN", "program": "our DFT code", "known_error": "In our tests on 74 crystals, 83 quadrupole couplings of various elements lay typically 10% from the measured ones, and within 25% four times in five, though small ones can be far off."}, "notes": ["The gradients are for atoms at rest. Vzz is the tensor's principal value of largest size. A coupling is the size of eQVzz/h, for the isotope's tabulated quadrupole moment Q (Stone, IAEA, INDC(NDS)-0833, 2021). A site's number counts its element's sites in the structure's order.", "Our tests had no ²H.", "The remaining notes are on the crystal's structure and ground state.", "The gap in r²SCAN is typically 20 to 30% too narrow, by our tests."], "structure": {"cell": {"a": 8.944, "b": 5.511, "c": 7.213}, "sites": [["K", "4c", 0.1793, 0.25, 0.1651], ["Ga", "4c", 0.0668, 0.25, 0.6905], ["H", "4c", 0.1998, 0.25, 0.546], ["H", "4c", 0.4078, 0.25, 0.904], ["H", "8d", 0.0835, 0.0175, 0.8198]], "relaxed_in": "r²SCAN", "starting_structure": "a measured one, of the deuterated compound, from the Crystallography Open Database"}, "values": {"sites": {"K": {"Vzz_1e21_V_per_m2": -0.54, "asymmetry": 0.4, "isotope": "39K", "quadrupole_coupling_size_MHz": 0.788, "highest_NQR_line_MHz": 0.404}, "Ga": {"Vzz_1e21_V_per_m2": -1.73, "asymmetry": 0.4, "Vzz_axis": "along a", "isotope": "69Ga", "quadrupole_coupling_size_MHz": 7.15, "highest_NQR_line_MHz": 3.67}, "H1": {"Vzz_1e21_V_per_m2": 1.01, "asymmetry": 0.01, "isotope": "2H", "quadrupole_coupling_size_MHz": 0.07, "highest_NQR_line_MHz": 0.053}, "H2": {"Vzz_1e21_V_per_m2": 1.1, "asymmetry": 0.0, "isotope": "2H", "quadrupole_coupling_size_MHz": 0.076, "highest_NQR_line_MHz": 0.057}, "H3": {"Vzz_1e21_V_per_m2": 0.94, "asymmetry": 0.03, "isotope": "2H", "quadrupole_coupling_size_MHz": 0.065, "highest_NQR_line_MHz": 0.049}}}, "ground_state": {"method": "r²SCAN", "program": "our DFT code", "energy_above_hull_meV_per_atom": 0, "magnetic_order": "none"}, "notes_on_the_results": {"notes": ["By Löwdin's projections, Ga's p orbital along the axis of Vzz holds 0.75 electrons, and the two across it 0.72 each on average. These counts move charge from anions to cations, so they compare only between sites with like neighbours, and to about 0.03 electron. In our tests an imbalance of under 0.2 electron followed the gradient poorly.", "The remaining notes are on the crystal's structure and ground state.", "An estimate puts this formula's other structure higher. It rests on a stored DFT result in ABINIT's r²SCAN, shifted by a fit to the scale of our DFT code's r²SCAN. Only the shift depends on a structure that a learned potential relaxed."]}, "run_times": {"this_property": ["Our DFT code, r²SCAN single point with electric field gradients (24 atoms, 120 k-points): 7 s on 16 vCPUs (AMD EPYC).", "Our DFT code, r²SCAN single point (24 atoms, 120 k-points): 7 s on 16 vCPUs (AMD EPYC).", "Together these used 3.7 vCPU-minutes."]}}